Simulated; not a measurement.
{"formula": "NiHfAsO6", "space_group": "P4_2nm", "property": "refractive index and optical absorption", "method": {"name": "r²SCAN+U by independent particles, moved to HSE06's gap, without excitons, local fields, phonons or spin–orbit coupling", "program": "dft", "known_error": "We have no test on magnets, and in our tests on 54 other crystals with direct gaps over 1.2 eV, it missed the refractive index measured below the gap by 3% on average."}, "notes": ["HSE06 can hold up moments and open a false gap in a compound that is really a metal, as many with one d electron or a mixed valence are.", "The onsets share the error of HSE06's gap. In our tests on 44 magnetic insulators of 3d metals, HSE06 missed the measured gap, mostly an edge of absorption, by 0.7 eV on average, and was usually too wide.", "Coordinates of k are in the reciprocal axes of the conventional cell.", "The remaining notes are on the crystal's structure and ground state.", "In our tests on oxides, the gap in r²SCAN with a U missed measured ones by 0.5 eV on average, and was about as often too wide as too narrow.", "r²SCAN+U can choose the wrong magnetic order, or give one to a crystal that really has none."], "caution": "Some of these results are doubtful; see the notes after them.", "values": {"refractive_index_at_long_wavelengths": 2.68, "electronic_permittivity": 7.21, "refractive_index_at_589_nm": 2.88, "refractive_index_at_589_nm_by_polarisation": {"across c": 2.84, "along c": 3.09}, "birefringence_at_long_wavelengths": 0.309, "birefringence_at_589_nm": 0.493, "abbe_number": null, "onset_of_direct_absorption_at_1_per_μm_eV": 1.65, "onset_above_band_gap_eV": 0.14, "onset_of_direct_absorption_at_10_per_μm_eV": 1.68, "direct_absorption_at_589_nm_per_μm": 40, "efficiency_of_an_ideal_solar_cell_0.5_μm_thick_by_direct_absorption_percent": 26.7}, "structure": {"cell": {"a": 4.616, "c": 8.863}, "sites": [["Ni", "2a", 0, 0, 0], ["Hf", "2a", 0, 0, 0.3298], ["As", "2a", 0, 0, 0.666], ["O", "4c", 0.1794, 0.1794, 0.8268], ["O", "4c", 0.1896, 0.1896, 0.5178], ["O", "4c", 0.2139, 0.2139, 0.1658]], "relaxed_in": "r²SCAN+U (U = 2.4 eV on Ni)", "starting_structure": "a calculated one from the Alexandria database"}, "ground_state": {"method": "r²SCAN+U", "program": "dft", "energy_above_hull_meV_per_atom": 156, "magnetic_order": "ferromagnetic", "kind_of_order_is_decided_in_this_method": false}, "notes_on_the_results": {"notes": ["Every transition is moved up by 1.37 eV, which makes the least direct gap 1.65 eV, as in HSE06. The band gap in HSE06 is 1.51 eV, and without phonons nothing is absorbed between the two.", "The transition across r²SCAN+U's least direct gap, at a point near k = (0.13, 0.11, 0.03), is forbidden or nearly so: its Kane energy 2|p|²/m is under 0.01 eV. No transition at that point up to 3.0 eV higher has a mean Kane energy of 1 eV. But absorption is strong just above that gap, so the transition across the least direct gap doesn't describe the edge.", "Up to 9 eV, the mean ε₂, smoothed by 0.1 eV, has peaks of 9.9 at 2.1 eV, 2.4 at 4.1 eV and 4.7 at 8.6 eV.", "Light of 589 nm lies above the direct gap, so the index there is the real part of a complex one, which we haven't tested and which can change fast with the wavelength. The mean index doesn't rise from 656 nm to 486, where it is 3.27 and 2.10, so it has no Abbe number.", "Sunlight (AM1.5G) offers 28.8 mA/cm² above the band gap of 1.51 eV, of which a film 500 nm thick on a mirror, with no reflection at its front, absorbs 24.1 by direct transitions. With only the radiative loss of a perfect absorber with that gap, a film's efficiency would be 26.7%. That is as uncertain as the absorption near the edge.", "The shift exceeds the gap that it corrects, so the strength of the absorption near the edge is uncertain. Where that absorption is strong, the index is uncertain too, even at long wavelengths. In a magnet one shift for all transitions is crude, and those within an ion's own shell, which colour many such crystals, are missing. Its magnetic order, with its orbitals, has less symmetry than the given structure, and so adds to any difference between polarisations. Domains, or warmth, would average that part out.", "The order of its spins splits polarisations that the given structure makes alike, so the spread of the onsets is unsure, and the birefringence may owe something to that order.", "The remaining notes are on the crystal's structure and ground state.", "The magnetic order is undecided, since the lowest states are too close to rank with confidence.", "A distortion to a lower symmetry strains the crystal by up to 1.1% and shifts atoms by up to 0.07 Å, which is averaged out in the structure that is given."]}, "run_times": {"this_property": ["HSE06 single point with band energies (18 atoms, 50 k-points, bands at 11 k-points, spin-polarised): 93 s on 16 vCPUs (AMD EPYC).", "r²SCAN+U single point with independent-particle optics (18 atoms, 486 k-points, 162 bands, k·p interpolation between the k-points, spin-polarised): 2.4 min on 16 vCPUs (AMD EPYC).", "r²SCAN+U single point with independent-particle optics (18 atoms, 486 k-points, 1 k-point for the optics, 41 empty bands, spin-polarised): 4.0 min on 16 vCPUs (AMD EPYC).", "Together these used 2.1 vCPU-hours."]}}